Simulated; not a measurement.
{"formula": "SiO2", "space_group": "P4_12_12", "property": "surface energy and band edges", "of": {"face": "(1 0 1)", "terminations": ["O, with SiO at 1.12 Å beneath it as cut", "O, with SiO at 1.12 Å beneath it as cut"]}, "method": {"name": "r²SCAN on a slab, with HSE06 for the band edges that are marked so", "program": "dft", "known_error": "In our tests on ten faces, ionisation energies were on average 0.4 eV off in HSE06 and 0.8 in r²SCAN, and up to 1.1 and 1.7 too low (MgO), and seven faces' affinities 0.3 and 0.4 eV off on average, and up to 0.9 and 1.2; the surface energy is untested."}, "notes": ["The cut parts groups that share a corner in the crystal, and leaves the bridging O on only one of them. Such a face may bond again in a way that wasn't found, and lie much lower.", "The band edges are the crystal's own, and leave out the face's states in the gap, which either side may hold.", "The cut breaks 4.7 Si–O (1.61 Å) bonds per nm², for the two new faces together.", "The slab's two sides end in the same planes, but their atoms may lie differently, so its energy and stress are their means, and any pair of numbers has one for each.", "The slab is bare and stoichiometric. A learned potential (PET-OMat) chose its cut and starting positions, from which r²SCAN relaxed it, with its middle held. A reconstruction may have been missed.", "The remaining notes are on the crystal's structure and ground state.", "A real form can lie above another if it is made at high pressure or temperature. DFT can also misrank two forms, as r²SCAN puts rutile above anatase, and hcp Co above bcc.", "The gap in r²SCAN is typically 20 to 30% too narrow, by our tests."], "caution": "Some of these results are doubtful; see the notes after them.", "values": {"mean_surface_energy_J_per_m2": 1.19, "ionisation_energy_eV": [7.74, 8.61], "electron_affinity_eV": [1.4, 2.27], "ionisation_energy_hse06_eV": [8.61, 9.5], "electron_affinity_hse06_eV": [1.1, 1.99], "empty_surface_states_below_conduction_bottom_eV": 1.35, "mean_tensile_surface_stress_averaged_over_directions_N_per_m": 0.3, "outer_atoms_move_out_from_slab_middle_A": [{"O": -1.1}, {"O": -0.12}]}, "measured": ["Measured on SiO2 (amorphous): electron affinity 0.9 eV (298 K).", "Measured on SiO2 (phase not stated): electron affinity 0.9 eV.", "Measured on SiO2 (amorphous): ionisation energy 9.4 eV.", "Measured on SiO2 (amorphous): mean surface energy 0.259 J/m² (296 K, surface enthalpy, dried precipitated silica gel, heat of solution calorimetry).", "Measured on SiO2 (phase not stated): mean surface energy 0.2577 J/m² (powder, filler surface in air, sum of dispersion and polar components, gravimetric wetting measurement).", "Measured on SiO2 (amorphous): mean surface energy 0.259 J/m² (296 K, heat of solution)."], "structure": {"cell": {"a": 4.984, "c": 6.926}, "sites": [["Si", "4a", 0.1982, 0.1982, 0], ["O", "8b", 0.1081, 0.7616, 0.4309]], "relaxed_in": "r²SCAN", "starting_structure": "a measured one from the Crystallography Open Database", "slab": {"atoms": 120, "thickness_A": 20.2, "surface_cell": {"a": 8.53, "b": 9.97, "gamma": 90.0}}}, "ground_state": {"method": "r²SCAN", "program": "dft", "energy_above_hull_meV_per_atom": 7, "magnetic_order": "none"}, "notes_on_the_results": {"notes": ["Relaxing forms new Si–O bonds of 1.61 Å in place of severed ones.", "It moves Si atoms by up to 2.0 Å, so the values are of a face that has rearranged, and may no longer end as it was cut.", "The gap is wider than any in our tests, so the band edges may be off by more than in those.", "The remaining notes are on the crystal's structure and ground state.", "The crystal lies 7 meV per atom above another structure of this formula, a measured one (COD 9005017) in space group P3_221."]}, "run_times": {"this_property": ["The learned potential PET-OMat, first guess at the structure, which DFT may not use (12 atoms): 11 s on 4 vCPUs (Intel Xeon).", "The learned potential PET-OMat, screening and relaxations of candidate slabs, 4 runs (at most 128 atoms): from 2.0 min (1 face) to 18 min (14 faces) on 16 vCPUs, summing to 28 min.", "r²SCAN relaxation in a fixed cell, 8 runs (cell with vacuum): from 12 s (36 atoms, 12 k-points, 7 steps) to 78 s (120 atoms, 4 k-points, 10 steps) on 16 vCPUs (AMD EPYC), summing to 4.2 min.", "r²SCAN single point, 7 runs (cell with vacuum): from 14 s (36 atoms, 25 k-points) to 44 s (120 atoms, 9 k-points) on 16 vCPUs (AMD EPYC), summing to 2.5 min.", "r²SCAN single point, 8 runs: from 7 s (12 atoms, 75 k-points) to 26 s (24 atoms, 25 k-points, cell with vacuum) on 4 vCPUs (AMD EPYC), summing to 2.1 min.", "r²SCAN single point with band energies, 4 runs (cell with vacuum): from 23 s (36 atoms, 25 k-points, bands at 28 k-points) to 93 s (120 atoms, 9 k-points, bands at 17 k-points) on 16 vCPUs (AMD EPYC), summing to 3.2 min.", "r²SCAN single point with band energies, 2 runs (12 atoms, bands at 1 k-point): 7 s (32 k-points) and 7 s (75 k-points) on 4 vCPUs (AMD EPYC).", "HSE06 single point (12 atoms, 32 k-points): 9 s on 16 vCPUs (AMD EPYC).", "HSE06 single point, 4 runs (cell with vacuum): from 69 s (24 atoms, 9 k-points) to 17 min (72 atoms, 4 k-points) on 16 vCPUs (AMD EPYC), summing to 23 min.", "Together these used 16 vCPU-hours.", "These runs were for 4 cuts of its faces together."]}}